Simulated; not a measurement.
{"formula": "Ba2ZnAl4Ge3", "space_group": "P-4m2", "property": "plasma frequency and Fermi velocity", "method": {"name": "r²SCAN", "program": "The DFT code and BoltzTraP2 26.3.1", "known_error": "In our tests on 28 metals, its plasma frequencies missed the measured ones by 13% in the median and were mostly too high, most of all in the magnets Fe and FeSn, at 1.7 and 2.6 times the measured."}, "notes": ["BoltzTraP2 interpolated the bands from 594 irreducible k-points. The sums over the Fermi surface are at 300 K, without spin–orbit coupling. The plasma frequency is Drude's, unscreened. All electrons are taken to have one mean free path λ, which isn't calculated. Correlations that make electrons heavier are left out."], "values": {"plasma_frequency_eV": 4.5, "rms_fermi_velocity_1e5_m_per_s": 8.48, "resistivity_times_mean_free_path_1e-16_ohm_m2": 21.9, "lowest_plasma_frequency_eV": 1.39, "highest_plasma_frequency_eV": 5.42, "resistivity_times_mean_free_path_along_best_axis_1e-16_ohm_m2": 15.4, "resistivity_times_mean_free_path_along_worst_axis_1e-16_ohm_m2": 140}, "structure": {"cell": {"a": 4.67, "c": 10.414}, "sites": [["Ba", "2g", 0, 0.5, 0.2416], ["Zn", "1a", 0, 0, 0], ["Al", "1c", 0.5, 0.5, 0.5], ["Al", "1d", 0, 0, 0.5], ["Al", "2g", 0, 0.5, 0.8804], ["Ge", "1b", 0.5, 0.5, 0], ["Ge", "2g", 0, 0.5, 0.6231]], "relaxed_in": "r²SCAN", "starting_structure": "a calculated one from the Alexandria database"}, "ground_state": {"method": "r²SCAN", "program": "dft", "energy_above_hull_meV_per_atom": 92, "magnetic_order": "none"}, "notes_on_the_results": {"notes": ["The plasma frequency is 5.42 eV in the ab plane and 1.39 along c, with a root mean square of 4.50. On their own k-mesh, these sums have 0.25 states per eV and atom at the Fermi level.", "The resistivity times λ is 15.4 × 10⁻¹⁶ Ω m² in the ab plane and 140 along c, with a harmonic mean of 21.9."]}, "run_times": {"this_property": ["r²SCAN single point with band energies (10 atoms, 196 k-points, bands at 40 k-points): 19 s on 4 vCPUs (AMD EPYC).", "r²SCAN single point with band energies, 6 runs (10 atoms, 196 k-points): from 10 s (bands at 105 k-points) to 22 s (bands at 594 k-points) on 16 vCPUs (AMD EPYC), summing to 97 s.", "BoltzTraP2, band interpolation and Boltzmann transport, 4 runs (10 atoms, 5 bands): from 4 s (40 irreducible k-points) to 8 s (594 irreducible k-points) on 4 vCPUs (AMD EPYC), summing to 23 s.", "Together these used 29 vCPU-minutes."]}}